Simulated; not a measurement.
{"material": "AlN/In₀.₁₈₇₅Al₀.₅Ga₀.₃₁₂₅N on GaN(0001)", "family": "junctions of wurtzite nitrides and oxides", "design": {"substrate": "GaN", "face": "0001", "first": "AlN", "second": "In0.1875Al0.5Ga0.3125N"}, "junction": "AlN/In₀.₁₈₇₅Al₀.₅Ga₀.₃₁₂₅N on GaN(0001)", "substrate": "GaN", "face": "0001", "method": "VASP. Each layer is strained to the substrate's lattice and relaxed in r²SCAN+rVV10. Its band edges are HSE06's, plus the shift that spin–orbit coupling gives the valence edge in r²SCAN. A superlattice of the two, relaxed in r²SCAN, lines them up. An alloy's conduction edge is the centre of its lowest unfolded valley.", "check_against_measurements": {"summary": "Against ten measured wurtzite junctions, all with GaN or ZnO as one side, changes in the barrier for holes were worse than predicting none. That comes from ScAlN on GaN, which missed a second-hand value (Jin et al., 2020, as quoted by Lonergan et al., 2026) by 0.79 eV. Our DFT code gives the same barrier within 0.01, and the cause is unchecked. Scandium was left out of these rules after that was seen. The other nine missed by 0.07 on average, where their measured barriers average only 0.11 and none is over 0.25, so they miss the bar too. Of four barriers for electrons, two came out at about half the measured value, and one at over twice it. Larger barriers are unchecked, and the gaps weren't scored.", "properties": {"barrier for electrons": {"bar": "missed, with only four measured junctions against the six needed, which were 0.18 eV off on barriers that average 0.33", "least_change_taken_as_resolved": "0.35 eV"}, "barrier for holes": {"bar": "missed, with an error in a change of 0.25 eV, or 0.09 without one junction with scandium, where predicting no change has 0.17 and the bar is half of that", "least_change_taken_as_resolved": "0.35 eV"}}, "failed": {"barrier for holes, counting one junction with scandium, which was then left out of the family": "an error in a change of 0.25 eV, against a bar of 0.09 and 0.17 for predicting no change"}}, "limits": "The atoms are at rest and the interfaces abrupt. Each layer is taken as coherent and uniform, whether or not it could be grown so. This method's gaps are mostly too small, by up to about 0.3 eV in cubic III–V compounds, 0.5 in cubic II–VI ones and 0.9 in ZnO, so it can close a narrow gap that is really open. On this polar face the layers' polarisation gives them fields. The barriers are the steps at the interfaces, without those. An alloy's small cell can split its top valence bands without any strain, which lifts its valence edge. The small cell also mixes the valleys, so the conduction edge can lie 0.3 eV above the cell's lowest level, and is then uncertain by about 0.1. The line-up is the mean over two cuts of the alloy's cell, of which the first is shown.", "definition": "A barrier is the step in energy that a carrier meets in passing from the first layer into the second, as the mean of the superlattice's two interfaces. For electrons it is the second layer's conduction edge less the first's, and for holes the first layer's valence edge less the second's.", "barriers_eV": {"HSE06": {"electrons": -1.328, "holes": -0.381}, "HSE06 with spin–orbit coupling": {"electrons": -1.328, "holes": -0.383}}, "alignment_as_calculated": "of type I, with both carriers in the second layer", "fields_along_0001_in_the_superlattices_layers_MV_per_cm": [5.8, -5.6], "first_layer": {"material": "AlN", "cell": "four atoms", "unstrained_a_by_Vegards_law_A": 3.102, "mean_strain_in_plane_percent": 2.58, "strain_along_growth_axis_percent": -1.56, "mean_tensile_stress_in_plane_GPa": 11.5, "mean_bond_lengths_A": {"Al–N": 1.913}, "band_gap_eV": {"HSE06": 5.08, "HSE06 with spin–orbit coupling": 5.08}, "HSE06_valleys_above_conduction_edge_eV": {"Γ": [0.0], "U": [1.04, 1.04, 1.04], "K": [1.26], "M": [1.55, 1.55, 1.55]}, "r2SCAN_splitting_of_top_two_valence_bands_eV": 0.531, "structure_before_relaxing": {"cell_A": [[3.182, 0.0, 0.0], [-1.591, 2.756, 0.0], [0.0, 0.0, 4.895]], "symbols": ["Al", "N", "Al", "N"], "positions_A": [[0.0, 1.837, 1.224], [0.0, 1.837, 3.059], [1.591, 0.919, 3.671], [1.591, 0.919, 0.612]]}, "structure_after_relaxing": {"cell_A": [[3.182, 0.0, 0.0], [-1.591, 2.756, 0.0], [0.0, 0.0, 4.892]], "symbols": ["Al", "N", "Al", "N"], "positions_A": [[0.0, 1.837, 1.189], [-0.0, 1.837, 3.092], [1.591, 0.919, 3.635], [1.591, 0.919, 0.646]]}}, "second_layer": {"material": "In0.1875Al0.5Ga0.3125N", "cell": "one special quasirandom structure of 32 atoms", "unstrained_a_by_Vegards_law_A": 3.209, "mean_strain_in_plane_percent": -0.84, "strain_along_growth_axis_percent": 0.8, "mean_tensile_stress_in_plane_GPa": -3.3, "mean_bond_lengths_A": {"Al–N": 1.904, "Ga–N": 1.951, "In–N": 2.094}, "band_gap_eV": {"HSE06": 3.371, "HSE06 with spin–orbit coupling": 3.369}, "HSE06_valleys_above_conduction_edge_eV": {"Γ": [0.0], "U": [1.97, 1.9, 1.91], "K": [2.52], "M": [2.86, 2.9, 2.83]}, "r2SCAN_splitting_of_top_two_valence_bands_by_strain_and_the_cells_low_symmetry_eV": 0.08, "structure_before_relaxing": {"cell_A": [[6.364, 0.0, 0.0], [-3.182, 5.511, 0.0], [0.0, 0.0, 10.403]], "symbols": ["Al", "N", "Ga", "N", "Al", "N", "Ga", "N", "Al", "N", "In", "N", "Al", "N", "Ga", "N", "Al", "N", "Al", "N", "Ga", "N", "In", "N", "Al", "N", "Al", "N", "In", "N", "Ga", "N"], "positions_A": [[0.0, 1.837, 1.3], [0.0, 1.837, 3.251], [1.591, 0.919, 3.901], [1.591, 0.919, 0.65], [0.0, 1.837, 6.502], [0.0, 1.837, 8.452], [1.591, 0.919, 9.102], [1.591, 0.919, 5.851], [-1.591, 4.593, 1.3], [-1.591, 4.593, 3.251], [0.0, 3.674, 3.901], [0.0, 3.674, 0.65], [-1.591, 4.593, 6.502], [-1.591, 4.593, 8.452], [0.0, 3.674, 9.102], [0.0, 3.674, 5.851], [3.182, 1.837, 1.3], [3.182, 1.837, 3.251], [4.773, 0.919, 3.901], [4.773, 0.919, 0.65], [3.182, 1.837, 6.502], [3.182, 1.837, 8.452], [4.773, 0.919, 9.102], [4.773, 0.919, 5.851], [1.591, 4.593, 1.3], [1.591, 4.593, 3.251], [3.182, 3.674, 3.901], [3.182, 3.674, 0.65], [1.591, 4.593, 6.502], [1.591, 4.593, 8.452], [3.182, 3.674, 9.102], [3.182, 3.674, 5.851]]}, "structure_after_relaxing": {"cell_A": [[6.364, 0.0, 0.0], [-3.182, 5.511, 0.0], [0.0, 0.0, 10.433]], "symbols": ["Al", "N", "Ga", "N", "Al", "N", "Ga", "N", "Al", "N", "In", "N", "Al", "N", "Ga", "N", "Al", "N", "Al", "N", "Ga", "N", "In", "N", "Al", "N", "Al", "N", "In", "N", "Ga", "N"], "positions_A": [[0.015, 1.816, 1.326], [-0.008, 1.712, 3.185], [1.581, 0.901, 3.899], [1.599, 0.923, 0.677], [0.003, 1.837, 6.496], [0.082, 1.878, 8.387], [1.587, 0.929, 9.116], [1.556, 0.888, 5.883], [-1.606, 4.601, 1.273], [-1.717, 4.639, 3.14], [-0.025, 3.674, 3.896], [-0.007, 3.658, 0.743], [-1.604, 4.588, 6.532], [-1.61, 4.589, 8.463], [-0.021, 3.649, 9.17], [-0.124, 3.615, 6.001], [3.165, 1.835, 1.362], [3.199, 1.854, 3.265], [4.79, 0.926, 3.835], [4.761, 0.922, 0.884], [3.19, 1.859, 6.426], [3.082, 1.902, 8.384], [4.755, 0.964, 9.207], [4.822, 1.049, 5.746], [1.607, 4.581, 1.33], [1.712, 4.65, 3.227], [3.203, 3.683, 3.843], [3.187, 3.649, 0.724], [1.631, 4.603, 6.528], [1.588, 4.491, 8.629], [3.187, 3.653, 9.189], [3.33, 3.661, 5.733]]}}, "superlattice_before_relaxing": {"cell_A": [[6.364, 0.0, 0.0], [-3.182, 5.511, 0.0], [0.0, 0.0, 30.327]], "symbols": ["Al", "N", "Al", "N", "Al", "N", "Al", "N", "Al", "N", "Al", "N", "Al", "N", "Al", "N", "Al", "N", "Al", "N", "Al", "N", "Al", "N", "Al", "N", "Al", "N", "Al", "N", "Al", "N", "Al", "N", "Al", "N", "Al", "N", "Al", "N", "Al", "N", "Al", "N", "Al", "N", "Al", "N", "Al", "N", "Ga", "N", "Al", "N", "Ga", "N", "Al", "N", "In", "N", "Al", "N", "Ga", "N", "Al", "N", "Al", "N", "Ga", "N", "In", "N", "Al", "N", "Al", "N", "In", "N", "Ga", "N", "Al", "N", "Ga", "N", "Al", "N", "In", "N", "Al", "N", "Al", "N", "Al", "N", "Al", "N"], "positions_A": [[0.0, 1.837, 1.189], [0.0, 1.837, 3.092], [1.591, 0.919, 3.635], [1.591, 0.919, 0.646], [0.0, 1.837, 6.081], [0.0, 1.837, 7.984], [1.591, 0.919, 8.528], [1.591, 0.919, 5.538], [0.0, 1.837, 10.974], [0.0, 1.837, 12.877], [1.591, 0.919, 13.42], [1.591, 0.919, 10.431], [-1.591, 4.593, 1.189], [-1.591, 4.593, 3.092], [0.0, 3.674, 3.635], [0.0, 3.674, 0.646], [-1.591, 4.593, 6.081], [-1.591, 4.593, 7.984], [0.0, 3.674, 8.528], [0.0, 3.674, 5.538], [-1.591, 4.593, 10.974], [-1.591, 4.593, 12.877], [0.0, 3.674, 13.42], [0.0, 3.674, 10.431], [3.182, 1.837, 1.189], [3.182, 1.837, 3.092], [4.773, 0.919, 3.635], [4.773, 0.919, 0.646], [3.182, 1.837, 6.081], [3.182, 1.837, 7.984], [4.773, 0.919, 8.528], [4.773, 0.919, 5.538], [3.182, 1.837, 10.974], [3.182, 1.837, 12.877], [4.773, 0.919, 13.42], [4.773, 0.919, 10.431], [1.591, 4.593, 1.189], [1.591, 4.593, 3.092], [3.182, 3.674, 3.635], [3.182, 3.674, 0.646], [1.591, 4.593, 6.081], [1.591, 4.593, 7.984], [3.182, 3.674, 8.528], [3.182, 3.674, 5.538], [1.591, 4.593, 10.974], [1.591, 4.593, 12.877], [3.182, 3.674, 13.42], [3.182, 3.674, 10.431], [0.015, 1.816, 16.003], [-0.008, 1.712, 17.863], [1.581, 0.901, 18.576], [1.599, 0.923, 15.354], [0.003, 1.837, 21.173], [0.082, 1.878, 23.064], [1.587, 0.929, 23.794], [1.556, 0.888, 20.56], [-1.606, 4.601, 15.95], [-1.717, 4.639, 17.817], [-0.025, 3.674, 18.574], [-0.007, 3.658, 15.42], [-1.604, 4.588, 21.209], [-1.61, 4.589, 23.141], [-0.021, 3.649, 23.848], [-0.124, 3.615, 20.678], [3.165, 1.835, 16.039], [3.199, 1.854, 17.943], [4.79, 0.926, 18.512], [4.761, 0.922, 15.562], [3.19, 1.859, 21.104], [3.082, 1.902, 23.061], [4.755, 0.964, 23.884], [4.822, 1.049, 20.423], [1.607, 4.581, 16.008], [1.712, 4.65, 17.904], [3.203, 3.683, 18.521], [3.187, 3.649, 15.401], [1.631, 4.603, 21.206], [1.588, 4.491, 23.307], [3.187, 3.653, 23.866], [3.33, 3.661, 20.41], [0.015, 1.816, 26.436], [-0.008, 1.712, 28.296], [1.581, 0.901, 29.009], [1.599, 0.923, 25.787], [-1.606, 4.601, 26.383], [-1.717, 4.639, 28.25], [-0.025, 3.674, 29.007], [-0.007, 3.658, 25.853], [3.165, 1.835, 26.472], [3.199, 1.854, 28.376], [4.79, 0.926, 28.945], [4.761, 0.922, 25.995], [1.607, 4.581, 26.441], [1.712, 4.65, 28.337], [3.203, 3.683, 28.954], [3.187, 3.649, 25.834]]}, "superlattice_after_relaxing": {"cell_A": [[6.364, 0.0, 0.0], [-3.182, 5.511, 0.0], [0.0, 0.0, 30.327]], "symbols": ["Al", "N", "Al", "N", "Al", "N", "Al", "N", "Al", "N", "Al", "N", "Al", "N", "Al", "N", "Al", "N", "Al", "N", "Al", "N", "Al", "N", "Al", "N", "Al", "N", "Al", "N", "Al", "N", "Al", "N", "Al", "N", "Al", "N", "Al", "N", "Al", "N", "Al", "N", "Al", "N", "Al", "N", "Al", "N", "Ga", "N", "Al", "N", "Ga", "N", "Al", "N", "In", "N", "Al", "N", "Ga", "N", "Al", "N", "Al", "N", "Ga", "N", "In", "N", "Al", "N", "Al", "N", "In", "N", "Ga", "N", "Al", "N", "Ga", "N", "Al", "N", "In", "N", "Al", "N", "Al", "N", "Al", "N", "Al", "N"], "positions_A": [[-0.006, 1.81, 1.203], [-0.002, 1.816, 3.096], [1.595, 0.915, 3.654], [1.59, 0.905, 0.624], [0.003, 1.837, 6.107], [0.002, 1.837, 8.006], [1.591, 0.917, 8.573], [1.597, 0.918, 5.549], [0.001, 1.841, 11.036], [0.0, 1.844, 12.936], [1.598, 0.927, 13.488], [1.591, 0.92, 10.471], [-1.607, 4.588, 1.211], [-1.604, 4.592, 3.101], [0.003, 3.669, 3.627], [-0.0, 3.666, 0.778], [-1.586, 4.589, 6.106], [-1.588, 4.592, 8.005], [0.001, 3.674, 8.572], [0.003, 3.671, 5.535], [-1.588, 4.594, 11.037], [-1.588, 4.595, 12.937], [0.005, 3.68, 13.509], [0.001, 3.676, 10.469], [3.192, 1.832, 1.149], [3.188, 1.833, 3.063], [4.773, 0.914, 3.661], [4.778, 0.907, 0.549], [3.183, 1.834, 6.122], [3.183, 1.836, 8.016], [4.776, 0.918, 8.572], [4.771, 0.917, 5.554], [3.185, 1.839, 11.028], [3.185, 1.842, 12.92], [4.769, 0.923, 13.492], [4.776, 0.92, 10.469], [1.611, 4.597, 1.193], [1.608, 4.596, 3.09], [3.183, 3.666, 3.661], [3.187, 3.672, 0.559], [1.59, 4.588, 6.111], [1.592, 4.592, 8.008], [3.184, 3.676, 8.572], [3.183, 3.667, 5.554], [1.592, 4.595, 11.033], [1.591, 4.596, 12.931], [3.18, 3.673, 13.491], [3.184, 3.678, 10.47], [0.003, 1.822, 15.942], [-0.027, 1.715, 17.819], [1.577, 0.914, 18.517], [1.602, 0.931, 15.379], [0.002, 1.842, 21.141], [0.081, 1.879, 23.045], [1.584, 0.928, 23.77], [1.55, 0.894, 20.527], [-1.607, 4.612, 15.935], [-1.717, 4.642, 17.805], [-0.019, 3.676, 18.525], [0.007, 3.683, 15.421], [-1.608, 4.592, 21.166], [-1.613, 4.591, 23.118], [-0.027, 3.65, 23.816], [-0.128, 3.617, 20.649], [3.182, 1.842, 15.975], [3.21, 1.859, 17.901], [4.786, 0.937, 18.491], [4.765, 0.925, 15.388], [3.182, 1.861, 21.069], [3.077, 1.902, 23.044], [4.753, 0.964, 23.852], [4.818, 1.054, 20.41], [1.612, 4.611, 15.972], [1.713, 4.672, 17.88], [3.2, 3.689, 18.479], [3.178, 3.671, 15.386], [1.624, 4.604, 21.171], [1.584, 4.491, 23.289], [3.186, 3.653, 23.836], [3.323, 3.662, 20.384], [0.008, 1.81, 26.418], [-0.02, 1.703, 28.294], [1.585, 0.9, 28.973], [1.596, 0.918, 25.788], [-1.612, 4.592, 26.371], [-1.724, 4.622, 28.26], [-0.006, 3.671, 28.973], [-0.012, 3.654, 25.846], [3.169, 1.833, 26.45], [3.208, 1.852, 28.371], [4.785, 0.898, 28.932], [4.759, 0.919, 25.975], [1.607, 4.576, 26.402], [1.716, 4.642, 28.3], [3.181, 3.678, 28.953], [3.187, 3.644, 25.819]]}, "run_times": ["r²SCAN+rVV10 relaxation of a strained layer in VASP, 2 runs (4 to 32 atoms): 103 to 1,036 s each on 16 vCPUs (AMD EPYC).", "r²SCAN and HSE06 levels of a strained layer in VASP, 2 runs (4 to 32 atoms): 64 to 2,452 s each on 16 vCPUs (AMD EPYC, Intel Xeon).", "r²SCAN levels of a strained layer, without and with spin–orbit coupling, in VASP, 2 runs (4 to 32 atoms): 24 to 551 s each on 16 vCPUs (AMD EPYC, Intel Xeon).", "r²SCAN relaxation of the superlattice in VASP, 2 runs (96 atoms): 913 to 1,723 s each on 60 vCPUs (AMD EPYC, Intel Xeon)."]}